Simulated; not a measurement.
{"formula": "ZnP2", "space_group": "P2_1/c", "property": "Seebeck coefficient against doping and temperature", "of": {"carriers": "electrons"}, "method": {"name": "Boltzmann equation at a constant relaxation time, on r²SCAN's bands with spin–orbit coupling", "program": "The DFT code and BoltzTraP2 26.3.1", "known_error": "In our tests on 18 doped crystals with gaps under 1 eV in r²SCAN, it missed 76 measured coefficients by 24 μV/K in the median, and nine in ten by under 100. Our checks add no k-points between the lines that a note describes, so a value can occasionally be off by several times what they show, above all where many bands cross near an edge, as in a supercell."}, "notes": ["Each mass is that of one parabolic band with as many electrons and the same conductivity or Seebeck coefficient. Those are of the electrons alone, and count the undoped crystal's own among them.", "While one sign of carrier conducts, the coefficient depends on how the relaxation time changes with energy, and not on its length. The second set of values has scattering in proportion to the density of states, which in doped crystals missed measurements by more, nearly always falling short, and sometimes had the wrong sign.", "The highest power factor is sought among the dopings of 10¹⁷ to 10²¹ per cm³ that give the coefficient the carriers' own sign, and leave the Fermi level within 0.5 eV of the gap.", "Doping only moves the Fermi level in the static crystal's bands, which is crude at 10²¹ per cm³. Phonon drag and polarons are left out, and whether the crystal can be so doped or so heated isn't calculated."], "caution": "Some of these results are doubtful; see the notes after them.", "values": {"net_doping_per_cm3": [1e+18, 1e+19, 1e+20, 1e+21], "seebeck_coefficient_microvolt_per_K": {"300 K": [-442, -262, -154, -44], "600 K": [-612, -417, -238, -81], "900 K": [-546, -477, -286, -106]}, "seebeck_coefficient_with_scattering_by_density_of_states_microvolt_per_K": {"300 K": [-336, -150, -23, -24], "600 K": [-473, -278, -116, -63], "900 K": [-459, -366, -188, -86]}, "seebeck_coefficient_by_axis_microvolt_per_K": {"best conducting": {"300 K": [-456, -276, -163, -46], "600 K": [-623, -427, -246, -83], "900 K": [-560, -483, -291, -107]}, "second": {"300 K": [-397, -212, -88, -13], "600 K": [-534, -340, -167, -42], "900 K": [-357, -410, -227, -83]}, "third": {"300 K": [-392, -210, -111, -32], "600 K": [-550, -355, -186, -50], "900 K": [-529, -426, -239, -88]}}, "conductivity_over_relaxation_time_1e18_per_ohm_m_s": {"300 K": [0.073, 0.7, 5.8, 42], "600 K": [0.055, 0.54, 5.0, 40], "900 K": [0.055, 0.46, 4.5, 37]}, "conductivity_over_relaxation_time_by_axis_1e18_per_ohm_m_s": {"best conducting": {"300 K": [0.17, 1.7, 15, 120], "600 K": [0.14, 1.4, 13, 110], "900 K": [0.15, 1.3, 12, 110]}, "second": {"300 K": [0.027, 0.24, 1.3, 4.3], "600 K": [0.012, 0.11, 0.87, 3.8], "900 K": [0.0095, 0.071, 0.62, 3.4]}, "third": {"300 K": [0.022, 0.2, 1.1, 3.7], "600 K": [0.01, 0.1, 0.79, 3.5], "900 K": [0.0077, 0.066, 0.59, 3.3]}}, "undoped_seebeck_coefficient_microvolt_per_K": {"600 K": 12, "900 K": 7}, "undoped_seebeck_coefficient_with_scattering_by_density_of_states_microvolt_per_K": {"600 K": -165, "900 K": -7}, "undoped_seebeck_coefficient_by_axis_microvolt_per_K": {"best conducting": {"600 K": -14, "900 K": -20}, "second": {"600 K": 357, "900 K": 306}, "third": {"600 K": -334, "900 K": -80}}, "undoped_conductivity_over_relaxation_time_1e18_per_ohm_m_s": {"600 K": 0.00068, "900 K": 0.03}, "undoped_conductivity_over_relaxation_time_by_axis_1e18_per_ohm_m_s": {"best conducting": {"600 K": 0.0017, "900 K": 0.078}, "second": {"600 K": 0.00022, "900 K": 0.008}, "third": {"600 K": 9.2e-05, "900 K": 0.0037}}, "undoped_carriers_of_each_sign_per_cm3": {"600 K": 6100000000000000.0, "900 K": 3.1e+17}, "fermi_level_above_the_conduction_band_bottom_eV": {"300 K": [-0.06, 0.01, 0.1, 0.26], "600 K": [-0.2, -0.08, 0.05, 0.25], "900 K": [-0.38, -0.2, -0.02, 0.24]}, "conductivity_mass_in_electron_masses": {"300 K": [0.39, 0.4, 0.49, 0.67], "600 K": [0.52, 0.52, 0.56, 0.71], "900 K": [0.61, 0.61, 0.63, 0.75]}, "seebeck_mass_in_electron_masses": {"300 K": [0.67, 0.75, 1.4, 1.5], "600 K": [1.3, 1.3, 1.4, 1.4], "900 K": [1.4, 1.4, 1.4, 1.3]}, "highest_power_factor_over_relaxation_time_1e10_W_per_m_K2_s": {"300 K": 17, "600 K": 37, "900 K": 52}, "doping_at_that_power_factor_per_cm3": {"300 K": 2e+20, "600 K": 3e+20, "900 K": 4e+20}, "seebeck_coefficient_at_that_power_factor_microvolt_per_K": {"300 K": -115, "600 K": -153, "900 K": -170}, "gap_of_these_bands_eV": 0.97}, "structure": {"cell": {"a": 8.811, "b": 7.264, "c": 7.533, "beta": 102.34}, "sites": [["Zn", "4e", 0.082, 0.2471, 0.3945], ["Zn", "4e", 0.3923, 0.5962, 0.2243], ["P", "4e", 0.0766, 0.744, 0.8948], ["P", "4e", 0.2351, 0.5191, 0.44], ["P", "4e", 0.242, 0.5157, 0.9282], ["P", "4e", 0.3756, 0.573, 0.7165]], "relaxed_in": "r²SCAN", "starting_structure": "a calculated one from the Materials Project"}, "ground_state": {"method": "r²SCAN", "program": "dft", "energy_above_hull_meV_per_atom": 0, "magnetic_order": "none"}, "notes_on_the_results": {"notes": ["The undoped crystal's own electrons and holes change the coefficient by 10 μV/K or more up to 10¹⁸ per cm³ at 900 K, and the second set's often at heavier doping and lower temperature too. Those values hang on the gap, and on giving electrons and holes the same relaxation time. r²SCAN usually makes a gap too narrow. HSE06 gives these bands a gap of 1.45 eV.", "The bands have a gap of 0.97 eV, against a gap of 0.97 eV without spin–orbit coupling.", "Within 0.3 eV of their bottom, the conduction bands have minima at Γ (one valley), at the zone-boundary point k = (0.5, 0.5, 0) (one valley, 0.13 eV higher) and at Γ (one valley, 0.25 eV higher). Here k is in the reciprocal axes of the conventional cell. Valleys with a barrier of under 15 meV between them count as one. Where two bands cross, the interpolation can make the crossing look like a valley.", "The sums count the calculated bands' states within 1.2 eV of the band edges, with BoltzTraP2's limit on the Fermi function's argument (fd._FD_XMAX) set to 60. For the second set, our script finds the mean squared velocity at each energy in bins of 0.005 meV, on up to eight randomly shifted k-meshes.", "BoltzTraP2 interpolated the bands from 565 k-points that symmetry leaves distinct, and misses further points near the edges by about 1 meV. The crystal's lattice planes lie up to 8.6 Å apart, so each k-point near a band edge was put on a line of 12 across the zone, at right angles to those planes. As a check, the sums were repeated with lines of half as many, and with a Fourier series that is smoother from one line to the next, each time with other random shifts. That changes the given tables of Seebeck coefficients and conductivities by 3% or less, with a coefficient's size taken as at least 86 μV/K and at most 500.", "The undoped values hang on the gap, and the coefficient above all on the assumption that electrons and holes have the same relaxation time. At 600 and 900 K the two sets disagree even in its sign, so the bands alone don't settle it. At 600 K they hold only for a perfect crystal, since a real one's defects can outnumber so few carriers. At 300 K so few carriers cross the gap that they aren't given.", "The values without an axis are for grains of all orientations side by side. In so low a symmetry the axes are the conductivity's principal ones, which are found anew at each doping and temperature. It can conduct under 5% as well along the second and along the third as it does at best, so the coefficient there is of little use, and a few carriers of the other sign can set it.", "The remaining notes are on the crystal's structure and ground state.", "At its size, the gap in r²SCAN is typically 20 to 40% too narrow, by our tests, and can be under half the real one."]}, "run_times": {"this_property": ["r²SCAN+SOC single point with band energies, 6 runs (24 atoms, 40 k-points): from 46 s (bands at 32 k-points) to 3.4 min (bands at 115 k-points) on 16 vCPUs, summing to 12 min.", "BoltzTraP2, band interpolation and Boltzmann transport, 3 runs (24 atoms, 10 bands): from 10 s to 14 s (both of those: 565 irreducible k-points) on 4 vCPUs (AMD EPYC), summing to 38 s.", "BoltzTraP2, band interpolation and search for valleys (24 atoms, 10 bands, 342 irreducible k-points): 4 s on 4 vCPUs (AMD EPYC).", "Together these used 3.2 vCPU-hours."]}}